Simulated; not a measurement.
{"molecule": "VS2", "what": "How vanadium disulfide ionises, takes up an electron and breaks into ions, in the gas", "formula": "S2V", "about": "Each species is calculated as one molecule in vacuum, in its lowest form found. Molecules are chosen to fill series, and some have never been made.", "series": ["The ions of MS2, in the gas", "Ions by the loss of S from MS2, in the gas"], "method": {"program": "PySCF 2.15.1, with density fitting. Our own code converges most of its orbitals, by direct minimisation, moves the atoms, and does some of its sums in a faster order.", "structures": "Relaxed in ωB97X-D3(BJ) and def2-TZVP (def2-SVP on C and H past 12 atoms), with core potentials beyond Kr, and with diffuse s and p functions for an anion. Differences of its forces gave the harmonic vibrations. Hirshfeld's charges and spins rest on spherical, spin-restricted Hartree–Fock atoms in their ground configurations, with fractional fillings.", "search": "A neutral's shapes, conformers and spins were searched with the learned potential OrbMol-v2, and then with DFT. Each ion was relaxed in its likely spins, first in def2-SVP, from the neutral's structure, from forms that the potential proposed and, with up to 8 atoms, from stretched and bent ones. It's the lowest form that any start reached, even if its bonds changed. Other isomers weren't searched for, and may lie lower.", "energies": "Differences of single points on those structures, with all electrons and scalar relativity (X2C), in x2c-TZVPPall with diffuse s, p and d functions (on H, x2c-TZVPall with a diffuse s). Each electronic state is the lowest found in ωB97X-D3(BJ), and the other methods start from it. Open shells are unrestricted, and so is a singlet where that was found to lower it. The main method is ωB97M-V, whose VV10 term is added after convergence, and B2GP-PLYP is a double hybrid. Each species has the spin that is lowest in ωB97M-V, unless all three other functionals put another lower. PBE0, and r²SCAN more so, tend to spread a hole or an extra electron too widely, which makes such ions too stable. An anion counts only if it holds its electron, in ωB97M-V and at its own structure, since the energy of one that doesn't depends on the basis.", "CCSD(T)": "On BHandHLYP's determinant of the same state, in x2c-QZVPPall with diffuse s to f functions (on H, x2c-TZVPPall with diffuse s and p). The empty orbitals are cut to the natural ones with fillings over about 10⁻⁴, and MP2 adds the rest. The valence is correlated, with the outer core of groups 1 to 12 and the filled d shell of groups 13 and 14. It isn't extrapolated to a complete basis.", "shared_terms": "Every method's value includes the same spin–orbit shift, from two-component X2C with Boettger's screening, in a split-valence basis, with 30% exact and 70% non-collinear Slater exchange, whose spin part is scaled where a transition metal's spin would otherwise change. In tests that scaling itself lowered a state by up to 0.14 eV (2% of an ionisation energy), and which states had it isn't recorded. The shift can also miss much of a degenerate level's lowering, which matters most in small radicals of heavy metals. Adiabatic values and thresholds are for 0 K, with the same unscaled zero-point energies. Vertical ones have none. An affinity is positive where the anion lies below the neutral."}, "checks_against_measurements": ["On 24 measured vertical ionisation energies of transition metals' compounds (d⁰ and d¹⁰ halides and oxides, metallocenes and two carbonyls), ωB97M-V is off by a mean of 0.22 eV (2.3%), which passes the limit of 5% that was set beforehand, as do its trends. It had no case like this one, so this counts as unchecked.", "On 23 measured adiabatic ionisation energies of transition metals' compounds (small oxides, carbonyls, Cp compounds and three monofluorides), ωB97M-V is off by a mean of 0.22 eV (2.9%), which passes the limit of 5% that was set beforehand, as do its trends. It had no case like this one, so this counts as unchecked.", "On 36 measured adiabatic electron affinities of transition metals' compounds (mostly oxides and carbonyls, with only two halides), ωB97M-V is off by a mean of 0.20 eV (9.8%), which passes the limit of 12% that was set beforehand, as do its trends. It had no case like this one, so this counts as unchecked.", "On 14 measured vertical detachment energies (two thirds of them of metal halides' closed-shell anions), ωB97M-V is off by a mean of 0.13 eV (2.7%), but that is too few to judge. It gave no value for 1 more. Its mean signed error is -2.0%, and its largest is 0.22 eV. Its differences between related molecules are 17% off, and 5 of the 5 that are clearly not zero have the right sign. The other methods' mean errors are PBE0-D3(BJ) 11.1% on 14, r²SCAN-D4 15.0% on 14, B2GP-PLYP-D3(BJ) 5.4% on 14, CCSD(T) 1.2% on 14.", "On 16 measured thresholds of dissociative ionisation (of halomethanes, three hydrides and three carbonyls), ωB97M-V is off by a mean of 0.25 eV (2.1%), which passes the limit of 3% that was set beforehand, as do its trends. It had no case like this one, so this counts as unchecked.", "Vertical affinities and the other thresholds have no check of their own."], "check_of_the_search": "120 of these molecules, of up to 25 atoms, were drawn at random and calculated again from other starts, with twice the search. Of 63 main-group ones, 59 kept their ionisation energies and adiabatic affinity within 0.05 eV (about 0.5% of an ionisation energy), and in 1 a value changed by over 0.2 eV or only one search found the ion. Of 57 with a transition metal, 54 kept their ionisation energies and adiabatic affinity within 0.05 eV (about 0.5% of an ionisation energy), and in none a value changed by over 0.2 eV or only one search found the ion.", "check_in_a_second_code": "Psi4 1.11 repeated ωB97M-V's single points for 56 small molecules drawn at random, from its own first guess and with no search for the electronic state. Of 99 adiabatic ionisation energies and affinities, 88 agree within 0.02 eV (about 0.2% of an ionisation energy, or 1% of an affinity), and 9 differ by over 0.1 eV. In 8 of those Psi4's total energies are the higher, as they would be if it stopped in a higher state. The median difference is 0.3 meV. ", "doubts": ["Some of these results are doubtful; see the notes after them."], "ionisation": {"vertical_ionisation_energy": {"eV": {"ωB97M-V": 8.82, "PBE0-D3(BJ)": 8.83, "r²SCAN-D4": 8.64, "B2GP-PLYP-D3(BJ)": 9.46, "CCSD(T)": 8.89}, "agreement": "They agree on its sign, and span 0.82 eV (9% of ωB97M-V's).", "of_which_eV": {"spin–orbit": 0.0}}, "adiabatic_ionisation_energy": {"the_ion_is": "rearranged", "eV": {"ωB97M-V": 7.26, "PBE0-D3(BJ)": 7.37, "r²SCAN-D4": 7.91, "B2GP-PLYP-D3(BJ)": 7.92, "CCSD(T)": 8.16}, "agreement": "They agree on its sign, and span 0.90 eV (12% of ωB97M-V's).", "of_which_eV": {"zero-point": -0.01, "spin–orbit": 0.0}}, "the_ion's_relaxation_from_the_neutral's_structure_in_ωB97M-V_eV": -1.55, "the_orbital_that_is_emptied_in_ωB97M-V": {"percent_on": {"V 3d": 82, "S 3p": 9, "V 4s": 7}, "rms_radius_Å": 1.1, "note": "One of the two states is a broken-symmetry singlet, which can make this orbital too local.", "without_that_electron_it_is_a": "singlet"}, "notes": ["VS2⁺ has 1 new S–S contact at a bonding distance (1.98 Å).", "A spectrum is unlikely to show the adiabatic value, since that form is so unlike the neutral, and a barrier may lie between them.", "In the search's def2-SVP, the lowest form with the neutral's bonds is a singlet 1.2 eV higher, which may not be a minimum."]}, "attachment": {"vertical_electron_affinity": {"eV": {"ωB97M-V": 2.44, "PBE0-D3(BJ)": 2.39, "r²SCAN-D4": 2.3, "B2GP-PLYP-D3(BJ)": 2.27, "CCSD(T)": 2.17}, "agreement": "They agree on its sign, and span 0.27 eV (11% of ωB97M-V's).", "of_which_eV": {"spin–orbit": 0.0}}, "adiabatic_electron_affinity": {"eV": {"ωB97M-V": 2.77, "PBE0-D3(BJ)": 2.69, "r²SCAN-D4": 2.56, "B2GP-PLYP-D3(BJ)": 2.51, "CCSD(T)": 2.44}, "agreement": "They agree on its sign, and span 0.33 eV (12% of ωB97M-V's).", "of_which_eV": {"zero-point": 0.01, "spin–orbit": 0.0}}, "anion's_vertical_detachment_energy": {"eV": {"ωB97M-V": 3.11, "PBE0-D3(BJ)": 3.0, "r²SCAN-D4": 2.87, "B2GP-PLYP-D3(BJ)": 3.13, "CCSD(T)": 2.91}, "agreement": "They agree on its sign, and span 0.26 eV (8% of ωB97M-V's).", "of_which_eV": {"spin–orbit": 0.0}}, "the_ion's_relaxation_from_the_neutral's_structure_in_ωB97M-V_eV": -0.31, "the_extra_electron's_orbital_in_the_relaxed_anion_in_ωB97M-V": {"percent_on": {"V 3d": 83, "S 3p": 13}, "rms_radius_Å": 1.2, "without_that_electron_it_is_a": "doublet"}}, "breaking": {"a_threshold_is": "The least energy that an electron has to bring, for two parts at rest in their lowest forms. An ion can appear later than that, since no barrier or rate of breaking is calculated, and attachment happens only at the molecule's resonances, which aren't calculated either. A negative threshold means that the step gives out energy. To break a bond into neutrals or an ion pair, an electron usually has to excite the molecule first, which can take several eV more than the energy given. Only the breaks that are listed were calculated, and another, such as one within a ligand or the loss of H2 or HX, may need less.", "breaks": [{"parts": [{"species": "VS", "name": "vanadium monosulfide", "spins": {"VS": "quartet", "VS⁺": "triplet", "VS⁻": "triplet"}, "in_ωB97M-V_eV": {"adiabatic ionisation energy": 7.55, "adiabatic electron affinity": 1.36}}, {"species": "S", "name": "sulfur atom", "spins": {"S": "triplet", "S⁺": "quartet", "S⁻": "doublet"}, "in_ωB97M-V_eV": {"adiabatic ionisation energy": 10.38, "adiabatic electron affinity": 2.13}}], "thresholds": [{"bond dissociation energy at 0 K": "VS2 → VS + S", "eV": {"ωB97M-V": 3.81, "PBE0-D3(BJ)": 3.83, "r²SCAN-D4": 4.29, "B2GP-PLYP-D3(BJ)": 4.2, "CCSD(T)": 4.34}, "agreement": "They agree on its sign, and span 0.53 eV (14% of ωB97M-V's).", "of_which_eV": {"zero-point": -0.05, "spin–orbit": 0.0}}, {"dissociative ionisation": "e⁻ + VS2 → VS⁺ + S + 2 e⁻", "eV": {"ωB97M-V": 11.36, "PBE0-D3(BJ)": 11.52, "r²SCAN-D4": 12.09, "B2GP-PLYP-D3(BJ)": 11.76, "CCSD(T)": 11.89}, "agreement": "They agree on its sign, and span 0.73 eV (6% of ωB97M-V's).", "of_which_eV": {"zero-point": -0.05, "spin–orbit": 0.0}, "dissociation_energy_of_VS2⁺_into_these_in_ωB97M-V_eV": 4.1}, {"dissociative ionisation": "e⁻ + VS2 → VS + S⁺ + 2 e⁻", "eV": {"ωB97M-V": 14.19, "PBE0-D3(BJ)": 14.23, "r²SCAN-D4": 14.66, "B2GP-PLYP-D3(BJ)": 14.46, "CCSD(T)": 14.58}, "agreement": "They agree on its sign, and span 0.47 eV (3% of ωB97M-V's).", "of_which_eV": {"zero-point": -0.05, "spin–orbit": 0.0}, "dissociation_energy_of_VS2⁺_into_these_in_ωB97M-V_eV": 6.93}, {"dissociative attachment": "e⁻ + VS2 → VS⁻ + S", "eV": {"ωB97M-V": 2.45, "PBE0-D3(BJ)": 2.65, "r²SCAN-D4": 3.18, "B2GP-PLYP-D3(BJ)": 3.0, "CCSD(T)": 3.06}, "agreement": "They agree on its sign, and span 0.73 eV (30% of ωB97M-V's).", "of_which_eV": {"zero-point": -0.06, "spin–orbit": 0.0}, "dissociation_energy_of_VS2⁻_into_these_in_ωB97M-V_eV": 5.22}, {"dissociative attachment": "e⁻ + VS2 → VS + S⁻", "eV": {"ωB97M-V": 1.68, "PBE0-D3(BJ)": 1.76, "r²SCAN-D4": 2.16, "B2GP-PLYP-D3(BJ)": 2.2, "CCSD(T)": 2.31}, "agreement": "They agree on its sign, and span 0.63 eV (38% of ωB97M-V's).", "of_which_eV": {"zero-point": -0.05, "spin–orbit": -0.02}, "dissociation_energy_of_VS2⁻_into_these_in_ωB97M-V_eV": 4.45}, {"ion pair": "e⁻ + VS2 → VS⁺ + S⁻ + e⁻", "eV": {"ωB97M-V": 9.23, "PBE0-D3(BJ)": 9.45, "r²SCAN-D4": 9.96, "B2GP-PLYP-D3(BJ)": 9.76, "CCSD(T)": 9.86}, "agreement": "They agree on its sign, and span 0.73 eV (8% of ωB97M-V's).", "of_which_eV": {"zero-point": -0.05, "spin–orbit": -0.02}}]}], "notes": ["In ωB97M-V the lowest dissociative ionisation here is e⁻ + VS2 → VS⁺ + S + 2 e⁻, at 11.36 eV. It's the lowest in the other methods too.", "In ωB97M-V the lowest dissociative attachment here is e⁻ + VS2 → VS + S⁻, at 1.68 eV. It's the lowest in the other methods too."]}, "structures": [{"species": "VS2", "spin": "doublet", "⟨S²⟩_in_ωB97M-V": 0.85, "starts_relaxed": {"by the learned potential": 8, "by DFT": 5}, "in_ωB97X-D3(BJ)": {"parts": [{"part": "V", "count": 1, "Hirshfeld_charge_e": 0.49, "Hirshfeld_spin": 1.38}, {"part": "S", "count": 2, "distances_Å": {"V–S": 2.008}, "Hirshfeld_charge_e": -0.25, "Hirshfeld_spin": -0.19}], "angles_degrees": {"S–V–S": [114]}, "zero_point_energy_eV": 0.087, "harmonic_wavenumbers_cm⁻¹": "166 591 644", "atoms_Å": "V 0.000 0.000 0.000; S 1.859 0.756 0.037; S -1.285 1.055 -1.125"}}, {"species": "VS2⁺", "spin": "triplet", "⟨S²⟩_in_ωB97M-V": 2.87, "spins_relaxed": ["singlet", "triplet"], "starts_relaxed": {"by the learned potential": 22, "by DFT": 13}, "in_ωB97X-D3(BJ)": {"parts": [{"part": "V", "count": 1, "Hirshfeld_charge_e": 0.77, "Hirshfeld_spin": 2.91}, {"part": "S", "count": 2, "distances_Å": {"V–S": 2.265}, "Hirshfeld_charge_e": 0.11, "Hirshfeld_spin": -0.46}], "angles_degrees": {"S–V–S": [52]}, "zero_point_energy_eV": 0.08, "harmonic_wavenumbers_cm⁻¹": "315 334 647", "atoms_Å": "V 0.000 0.000 0.000; S 1.461 1.596 -0.668; S -0.392 1.780 -1.344"}}, {"species": "VS2⁻", "spin": "triplet", "⟨S²⟩_in_ωB97M-V": 2.08, "spins_relaxed": ["singlet", "triplet"], "electronic_energies_of_other_low_spins_over_this_one_eV": {"singlet": {"ωB97M-V": 0.46, "PBE0-D3(BJ)": 0.49, "r²SCAN-D4": 0.48, "B2GP-PLYP-D3(BJ)": 0.51, "note": "This is a mixture of spins (⟨S²⟩ is 1.00 in ωB97M-V), so the pure singlet's gap may differ much. It's probably about twice as large."}}, "starts_relaxed": {"by the learned potential": 22, "by DFT": 13}, "in_ωB97X-D3(BJ)": {"parts": [{"part": "V", "count": 1, "Hirshfeld_charge_e": 0.14, "Hirshfeld_spin": 2.23}, {"part": "S", "count": 2, "distances_Å": {"V–S": 2.099}, "Hirshfeld_charge_e": -0.57, "Hirshfeld_spin": -0.11}], "angles_degrees": {"S–V–S": [137]}, "zero_point_energy_eV": 0.072, "harmonic_wavenumbers_cm⁻¹": "102 477 584", "atoms_Å": "V 0.000 0.000 0.000; S 2.032 0.443 0.285; S -1.620 0.818 -1.055"}}], "notes_on_the_results": {"doubts": ["ωB97M-V is 0.90 eV from CCSD(T) for the adiabatic ionisation energy (and over 0.35 eV for 6 thresholds), so the main value is unsure.", "CCSD(T) is unsure, since its triples move it by 1.10 eV for the adiabatic ionisation energy (and over 0.6 eV for 6 thresholds).", "The double hybrid lies 0.64 eV outside the other functionals' range for the vertical ionisation energy. Either side may be wrong, as where one determinant describes a species badly.", "In the reference determinant of CCSD(T), VS2 is a mixture of spins (⟨S²⟩ is 1.02, against 0.75 for a pure doublet), which makes CCSD(T) and B2GP-PLYP-D3(BJ) less sure.", "In ωB97M-V, VS2⁺ is a mixture of spins (⟨S²⟩ is 2.87, against 2.00 for a pure triplet), and no energy is corrected for that.", "In the reference determinant of B2GP-PLYP-D3(BJ), VS2⁻ is a mixture of spins (⟨S²⟩ is 2.18, against 2.00 for a pure triplet), which makes B2GP-PLYP-D3(BJ) less sure.", "In ωB97M-V, VS⁺ is a mixture of spins (⟨S²⟩ is 2.34, against 2.00 for a pure triplet), and no energy is corrected for that.", "The methods disagree on the spin of VS⁻: the quintet is lower in PBE0-D3(BJ) and r²SCAN-D4, by up to 0.09 eV. The relaxed VS⁻ is taken as the triplet in every method.", "In ωB97M-V, VS⁻ is a mixture of spins (⟨S²⟩ is 2.66, against 2.00 for a pure triplet), and no energy is corrected for that.", "In ωB97M-V, VS2⁺ at the neutral's structure is a mixture of spins (⟨S²⟩ is 0.78, against 0.00 for a pure singlet), and no energy is corrected for that.", "In ωB97M-V, VS2 at the anion's structure is a mixture of spins (⟨S²⟩ is 0.97, against 0.75 for a pure doublet), and no energy is corrected for that.", "The lowest state of VS2 at the anion's structure differs from the anion's by more than one electron's orbital, so a spectrum's first strong band may be another's."]}, "run_times": ["search over shapes, conformers and spins, with the learned potential OrbMol-v2, 2 runs (2 to 3 atoms): 10 to 13 s each on 4 vCPUs (AMD EPYC).", "ωB97X-D3(BJ) relaxations of a neutral species, with its vibrations, and its single points in four functionals and with spin–orbit coupling, and its ions at that structure, its Hartree–Fock orbitals and its dipole in small fields, in PySCF, 3 runs (1 to 3 atoms): 23 to 590 s each on 4 vCPUs (AMD EPYC, Intel Xeon).", "CCSD(T) in a quadruple-zeta basis, in PySCF, 3 runs (3 atoms): 153 to 380 s each on 8 vCPUs (AMD EPYC).", "search over the ions' shapes, conformers and spins, with the learned potential OrbMol-v2 (3 atoms): 14 s on 4 vCPUs (AMD EPYC).", "ωB97X-D3(BJ) relaxations of a cation, with its vibrations, and its single points in four functionals and with spin–orbit coupling, in PySCF, 3 runs (1 to 3 atoms): 10 to 521 s each on 4 vCPUs (AMD EPYC).", "ωB97X-D3(BJ) relaxations of an anion, with its vibrations, and its single points in four functionals and with spin–orbit coupling, in PySCF, 3 runs (1 to 3 atoms): 16 to 726 s each on 4 vCPUs (AMD EPYC).", "CCSD(T) in a quadruple-zeta basis, in PySCF, 6 runs (1 to 2 atoms): 6 to 206 s each on 4 vCPUs (AMD EPYC).", "a repeat of two charges' ωB97M-V single points, for the orbital between them, in PySCF (3 atoms): 46 s on 4 vCPUs (AMD EPYC)."]}